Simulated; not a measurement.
{"formula": "Ni2S", "space_group": "C2/c", "property": "electric field gradients and quadrupole couplings", "method": {"name": "r²SCAN", "program": "our DFT code", "known_error": "In our tests on 74 crystals, 83 quadrupole couplings of various elements lay typically 10% from the measured ones, and within 25% four times in five, though small ones can be far off."}, "notes": ["The gradients are for atoms at rest. Vzz is the tensor's principal value of largest size. A coupling is the size of eQVzz/h, for the isotope's tabulated quadrupole moment Q (Stone, IAEA, INDC(NDS)-0833, 2021).", "The gradient at Ni is less sure than the known error says. In our repeats of gradients over 0.3 × 10²¹ V/m² that passed our other checks, our DFT code's and VASP's sizes differed by over a quarter at 17 of 48 sites of Ni and 12 of 44 of Ir, against 4% of all others."], "caution": "Some of these results are doubtful; see the notes after them.", "structure": {"cell": {"a": 6.931, "b": 4.003, "c": 5.861, "beta": 112.05}, "sites": [["Ni", "8f", 0.1949, 0.0131, 0.0998], ["S", "4e", 0, 0.7355, 0.25]], "relaxed_in": "r²SCAN", "starting_structure": "a calculated one from the Alexandria database"}, "values": {"sites": {"Ni": {"Vzz_1e21_V_per_m2": -3.84, "asymmetry": 0.92, "isotope": "61Ni", "quadrupole_coupling_size_MHz": 15.1, "highest_NQR_line_MHz": 8.53}, "S": {"Vzz_1e21_V_per_m2": 1.15, "asymmetry": 0.66, "Vzz_axis": "at 27° to its shortest bond (to Ni)", "isotope": "33S", "quadrupole_coupling_size_MHz": 1.93, "highest_NQR_line_MHz": 1.03}}}, "ground_state": {"method": "r²SCAN", "program": "our DFT code", "energy_above_hull_meV_per_atom": 79, "magnetic_order": "none"}, "notes_on_the_results": {"notes": ["By Löwdin's projections, S's p orbital along the axis of Vzz holds 1.52 electrons, and the two across it 1.55 each on average. These counts move charge from anions to cations, so they compare only between sites with like neighbours, and to about 0.03 electron. In our tests an imbalance of under 0.2 electron followed the gradient poorly.", "At Ni, a coarser mesh of k-points may change the gradient by up to a quarter, or by 0.04 × 10²¹ V/m² where it is small.", "Where the asymmetry is near 1, Vzz's sign and axis say little.", "The remaining notes are on the crystal's structure and ground state.", "Another structure of this formula, one from Alexandria in space group Cmc2_1, lies 8 meV per atom below the crystal."]}, "run_times": {"this_property": ["Our DFT code, r²SCAN single point with electric field gradients, 2 runs (6 atoms): 13 s (2,560 k-points) and 24 s (5,200 k-points) on 16 vCPUs (AMD EPYC).", "Our DFT code, r²SCAN single point (6 atoms, 1,152 k-points): 18 s on 4 vCPUs (AMD EPYC).", "Together these used 11 vCPU-minutes."]}}